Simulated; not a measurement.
{"material": "amorphous SiO₂/largely crystalline HfO₂ with an oxide layer of Nb, at 10.9×10¹⁴ cations/cm²", "family": "thinner and thicker dipole layers between amorphous silica and largely crystalline hafnia", "design": {"dopant": "Nb", "codopant": null, "share": 50, "cations": 12}, "added_cations_1e14_per_cm2": {"Nb": 10.88}, "method": "Learned potentials made this structure. NEP89 quenched the two films, and PET-MAD relaxed them, and then, with every mass set to 25 u, melted the middle of the stack at 5000 K, held it at 3200 K for 4.5 ps, cooled it to 1400 K in 9 ps and then to 100 K, and relaxed it. r²SCAN at 500 eV (PAW, Γ point, dipole correction) then relaxed it for up to 12 steps, towards 0.12 eV/Å. Atoms tagged 0 stayed where the potentials put them, and those tagged 2 moved as one body. The undoped stacks' and crystalline oxides' values were calculated beforehand in the DFT code, with the same PAW files. A threshold shift is the vacuum step of a blank, which is the same stack with a layer of HfO₂, less this stack's. The blank's layer has as many cations as this one. What HSE06 adds to the blank is taken from a blank with eight. No cell was tested for whether bonds still join the silica to the hafnia.", "check_against_measurements": "At this dose the method failed its check. With La, Al and Y, mean shifts from the blank were 0.37 V off, where predicting no shift gives 0.29, though the three came out in the measured order. From the stack with no layer, which wasn't the check's zero, they were 0.20 V off. The measured values were interpolated or scaled from other doses, and the other elements and quantities are unchecked at this one. No measured shift was compared for Nb.", "limits": "There is no silicon channel, gate metal or fixed charge, and the layer was put at the interface by hand. The potentials have no explicit long-range electrostatics. PET-MAD's energies favour large dipoles more than r²SCAN's do, so it probably exaggerates differences between layers. The slab's free faces can set its gap. The melt's height is fixed by an assumed volume for each oxide, which the added thickness mostly repeats.", "note": "This is one small glass. Its step scatters from glass to glass by 0.6 to 1.2 V, depending on the layer, so only the mean of many is a prediction. A state's shares are as the DFT code divides it among the atoms, and another division would give other shares.", "zero_of_the_shifts": "The blank only adds HfO₂ to HfO₂, which should shift nothing, yet its vacuum step lies 0.41 ± 0.05 V from that of the stack with no layer, for an unknown cause. So the zero of these shifts is unsure by about that much, and those from the blank were mostly more negative than the measured ones.", "threshold_shift_of_all_cells_V": {"mean": -0.447, "standard_error": 0.063, "cells": 127, "mean_from_the_stack_with_no_layer": -0.03}, "r2SCAN": {"vacuum_step_hafnia_less_silica_eV": -1.652, "slab_gap_eV": 3.313, "highest_filled_state_shares": {"O": 0.95, "Si": 0.0, "Hf": 0.05, "Nb": 0.0}, "lowest_empty_state_shares": {"O": 0.32, "Si": 0.0, "Hf": 0.03, "Nb": 0.65}, "threshold_shift_V": -0.393, "largest_force_left_eV_per_angstrom": 0.092, "dopants": {"Nb": {"effective_coordination_number": 4.9, "oxygen_bond_angstrom": 1.941, "share_of_its_oxygens_on_Si": 0.14, "share_of_its_oxygens_on_Hf": 0.52}}, "Si_O_Si_bridges": 45, "oxygens_on_one_Si": 6, "O_O_bonds": 0}, "structure_from_the_learned_potentials": {"cell_angstrom": [10.5, 10.5, 31.0], "elements": "O O O O Si O O Si O O O Si O O Si O O Si O O O O O O O O O O Si O Si O Si O O Si O Si O O O O Si O Si O O Si O O Si Si Si O O Si O O O O O Si Si O Si Si O Si Si Si O O O O O O O O O O Hf Hf Hf Hf Hf O Hf O O Hf Hf O O O O O O O O Hf O O O Hf Hf O Hf O O Hf Hf O Hf O O Hf O O O O O O Hf O O Hf Hf Hf O O Hf Hf Hf O Hf O O O O O O O O O O Nb O O O O Nb Nb O O Nb Nb O O O O O Nb Nb O O O Nb O O O Nb O O Nb O O O O Nb O O O O Nb O O", "tags": "010000101011000010001100101101100111011101101010101010001111111000110110212121212221211122121222221122121221111222212111122112112111222211111221111111111111111111111111111111111111111111", "positions_angstrom": [[1.927, 1.31, 7.449], [6.558, 10.002, 11.675], [3.949, 4.829, 5.678], [0.362, 1.265, 5.328], [1.901, 1.433, 5.816], [4.692, 8.739, 5.193], [4.388, 5.848, 14.154], [2.369, 4.428, 5.808], [0.173, 1.364, 12.012], [0.579, 6.617, 7.251], [0.113, 6.516, 11.576], [3.828, 5.488, 12.659], [9.398, 4.539, 7.029], [5.057, 4.369, 7.878], [8.849, 8.543, 5.873], [2.846, 0.21, 5.301], [1.245, 8.936, 11.812], [0.757, 1.27, 8.565], [10.086, 7.746, 5.152], [2.122, 8.178, 5.672], [7.08, 1.878, 17.22], [8.638, 4.95, 11.22], [7.41, 8.107, 5.24], [7.438, 3.297, 8.254], [5.13, 2.944, 9.963], [5.612, 6.641, 6.487], [4.982, 7.891, 9.325], [2.498, 7.964, 9.878], [5.364, 5.053, 6.447], [0.488, 3.917, 11.706], [4.187, 2.702, 11.276], [6.166, 9.104, 7.312], [8.04, 3.655, 6.777], [2.594, 2.421, 11.123], [0.144, 5.083, 9.361], [8.974, 8.088, 9.01], [9.86, 1.13, 7.761], [9.729, 0.434, 12.959], [4.736, 1.284, 11.829], [0.544, 2.445, 9.61], [2.357, 2.89, 5.254], [8.09, 9.16, 9.82], [7.635, 6.067, 10.595], [6.804, 4.389, 5.966], [0.981, 2.486, 11.174], [1.598, 4.3, 7.263], [4.115, 9.18, 11.5], [5.981, 8.136, 6.004], [9.102, 9.714, 12.107], [1.528, 5.65, 5.053], [5.124, 10.398, 11.102], [9.491, 1.085, 6.173], [6.076, 3.915, 9.059], [8.904, 10.156, 5.722], [3.611, 9.394, 7.499], [0.962, 7.053, 5.734], [4.303, 3.992, 12.263], [10.485, 8.216, 9.508], [8.377, 6.614, 9.274], [1.211, 10.463, 9.508], [6.394, 5.177, 10.052], [7.79, 9.015, 11.431], [3.958, 7.839, 10.584], [8.875, 8.168, 7.447], [4.966, 9.235, 8.39], [0.256, 5.11, 7.767], [4.272, 6.54, 11.487], [10.227, 5.095, 10.924], [3.306, 9.262, 5.9], [1.233, 8.97, 10.155], [5.1, 10.47, 9.452], [8.444, 2.309, 5.953], [2.557, 6.602, 25.885], [2.052, 10.452, 22.279], [2.553, 1.353, 25.888], [3.465, 9.216, 18.445], [6.055, 9.042, 25.944], [7.912, 3.87, 15.298], [4.302, 1.392, 23.934], [5.136, 8.245, 15.366], [9.555, 5.231, 24.414], [4.305, 2.645, 25.518], [0.806, 7.894, 25.515], [10.463, 2.899, 19.152], [7.804, 7.895, 25.515], [1.297, 1.513, 20.065], [0.706, 5.407, 21.319], [9.684, 0.197, 22.192], [7.804, 1.395, 23.933], [0.805, 2.644, 25.516], [1.441, 1.964, 21.986], [2.556, 9.042, 25.947], [9.059, 9.168, 18.899], [0.806, 4.116, 24.128], [0.801, 1.393, 23.932], [2.555, 3.794, 25.945], [9.554, 6.599, 25.886], [7.802, 6.644, 23.931], [0.408, 7.456, 18.226], [0.525, 9.278, 21.624], [6.053, 6.601, 25.886], [9.555, 3.79, 25.939], [1.343, 1.464, 17.542], [2.557, 10.481, 24.419], [8.032, 0.224, 18.14], [6.055, 1.352, 25.888], [6.055, 5.231, 24.415], [6.828, 2.615, 21.73], [9.483, 5.613, 22.291], [7.641, 6.766, 21.938], [4.92, 2.013, 21.592], [7.804, 9.368, 24.128], [6.055, 10.481, 24.418], [9.556, 9.039, 25.939], [6.056, 3.793, 25.942], [7.863, 1.05, 21.427], [4.303, 6.642, 23.929], [3.552, 8.066, 20.756], [1.318, 9.55, 19.786], [3.135, 2.826, 21.941], [6.053, 5.435, 22.351], [4.305, 4.115, 24.128], [4.304, 7.893, 25.516], [2.51, 1.629, 15.305], [8.941, 8.223, 21.264], [7.805, 2.645, 25.516], [5.31, 9.374, 20.546], [2.676, 0.522, 18.92], [4.305, 9.366, 24.129], [2.555, 5.512, 22.234], [1.301, 5.437, 17.773], [4.352, 6.412, 21.75], [9.556, 10.48, 24.416], [0.809, 9.367, 24.129], [2.555, 5.23, 24.415], [7.804, 4.117, 24.127], [6.017, 0.172, 22.187], [5.27, 2.893, 19.713], [7.797, 6.201, 20.061], [6.026, 8.185, 19.076], [8.935, 1.631, 19.656], [9.555, 1.348, 25.888], [0.804, 6.642, 23.931], [5.926, 7.94, 21.829], [6.865, 4.566, 17.858], [2.274, 7.913, 19.151], [0.224, 3.398, 21.237], [9.458, 3.524, 17.381], [7.556, 6.382, 15.445], [4.915, 6.369, 17.179], [1.178, 7.35, 12.891], [8.431, 5.181, 16.634], [9.461, 0.75, 16.654], [6.849, 0.146, 19.841], [2.777, 2.931, 16.713], [0.908, 0.686, 15.74], [2.202, 4.591, 16.093], [10.32, 7.38, 14.118], [4.564, 3.674, 16.617], [10.395, 5.075, 19.377], [4.065, 0.548, 20.436], [0.442, 7.814, 15.941], [7.25, 8.331, 15.526], [0.245, 10.39, 14.125], [2.24, 5.749, 12.77], [8.163, 6.805, 17.85], [5.684, 2.913, 17.936], [9.288, 8.49, 16.084], [7.442, 7.384, 11.573], [5.049, 5.738, 19.952], [9.283, 7.448, 19.403], [7.459, 8.984, 13.959], [2.397, 6.041, 19.435], [3.915, 6.959, 15.626], [1.304, 9.499, 16.453], [7.005, 9.675, 16.849], [2.255, 7.674, 14.625], [0.059, 2.508, 15.132], [8.818, 2.236, 15.507], [10.266, 5.902, 16.371], [1.879, 3.606, 18.391], [2.378, 7.12, 17.054], [8.604, 1.301, 13.828], [6.142, 6.389, 18.654], [3.995, 1.644, 17.829], [0.662, 7.401, 20.739]]}, "structure_after_r2SCAN": {"cell_angstrom": [10.5, 10.5, 31.0], "elements": "O O O O Si O O Si O O O Si O O Si O O Si O O O O O O O O O O Si O Si O Si O O Si O Si O O O O Si O Si O O Si O O Si Si Si O O Si O O O O O Si Si O Si Si O Si Si Si O O O O O O O O O O Hf Hf Hf Hf Hf O Hf O O Hf Hf O O O O O O O O Hf O O O Hf Hf O Hf O O Hf Hf O Hf O O Hf O O O O O O Hf O O Hf Hf Hf O O Hf Hf Hf O Hf O O O O O O O O O O Nb O O O O Nb Nb O O Nb Nb O O O O O Nb Nb O O O Nb O O O Nb O O Nb O O O O Nb O O O O Nb O O", "tags": "010000101011000010001100101101100111011101101010101010001111111000110110212121212221211122121222221122121221111222212111122112112111222211111221111111111111111111111111111111111111111111", "positions_angstrom": [[1.927, 1.31, 7.449], [6.59, 9.997, 11.697], [3.949, 4.829, 5.678], [0.362, 1.265, 5.328], [1.901, 1.433, 5.816], [4.692, 8.739, 5.193], [4.496, 5.816, 14.076], [2.369, 4.428, 5.808], [0.244, 1.318, 11.999], [0.579, 6.617, 7.251], [0.185, 6.493, 11.552], [3.872, 5.442, 12.612], [9.398, 4.539, 7.029], [5.057, 4.369, 7.878], [8.849, 8.543, 5.873], [2.846, 0.21, 5.301], [1.285, 8.934, 11.803], [0.757, 1.27, 8.565], [10.086, 7.746, 5.152], [2.122, 8.178, 5.672], [7.214, 1.798, 17.137], [8.665, 4.961, 11.238], [7.41, 8.107, 5.24], [7.438, 3.297, 8.254], [5.163, 2.91, 9.946], [5.612, 6.641, 6.487], [4.994, 7.874, 9.296], [2.511, 7.962, 9.869], [5.364, 5.053, 6.447], [0.488, 3.885, 11.716], [4.213, 2.666, 11.246], [6.166, 9.104, 7.312], [8.04, 3.655, 6.777], [2.617, 2.425, 11.077], [0.16, 5.066, 9.362], [8.981, 8.089, 9.006], [9.86, 1.13, 7.761], [9.803, 0.374, 12.93], [4.73, 1.246, 11.823], [0.539, 2.442, 9.609], [2.357, 2.89, 5.254], [8.074, 9.154, 9.799], [7.654, 6.057, 10.592], [6.804, 4.389, 5.966], [1.006, 2.47, 11.162], [1.598, 4.3, 7.263], [4.171, 9.119, 11.506], [5.981, 8.136, 6.004], [9.148, 9.684, 12.063], [1.528, 5.65, 5.053], [5.149, 10.362, 11.115], [9.491, 1.085, 6.173], [6.085, 3.907, 9.05], [8.904, 10.156, 5.722], [3.611, 9.394, 7.499], [0.962, 7.053, 5.734], [4.347, 3.946, 12.239], [10.487, 8.23, 9.517], [8.408, 6.608, 9.281], [1.227, 10.465, 9.505], [6.421, 5.16, 10.045], [7.812, 9.007, 11.412], [3.979, 7.808, 10.555], [8.875, 8.168, 7.447], [4.966, 9.235, 8.39], [0.256, 5.11, 7.767], [4.281, 6.49, 11.426], [10.251, 5.073, 10.924], [3.306, 9.262, 5.9], [1.248, 8.974, 10.15], [5.11, 10.449, 9.469], [8.444, 2.309, 5.953], [2.694, 6.555, 25.808], [2.204, 10.389, 22.199], [2.69, 1.305, 25.811], [3.623, 9.14, 18.379], [6.192, 8.995, 25.867], [8.028, 3.806, 15.271], [4.439, 1.345, 23.857], [5.247, 8.193, 15.289], [9.693, 5.184, 24.336], [4.442, 2.598, 25.441], [0.944, 7.847, 25.438], [10.61, 2.837, 19.086], [7.941, 7.848, 25.438], [1.454, 1.455, 19.974], [0.853, 5.343, 21.242], [9.845, 0.132, 22.098], [7.942, 1.348, 23.856], [0.943, 2.597, 25.439], [1.589, 1.893, 21.898], [2.693, 8.995, 25.87], [9.21, 9.09, 18.823], [0.944, 4.069, 24.05], [0.938, 1.346, 23.855], [2.693, 3.746, 25.868], [9.691, 6.552, 25.809], [7.94, 6.597, 23.854], [0.561, 7.4, 18.168], [0.681, 9.205, 21.582], [6.191, 6.554, 25.808], [9.693, 3.743, 25.862], [1.482, 1.417, 17.455], [2.695, 10.434, 24.342], [8.169, 0.149, 18.068], [6.192, 1.305, 25.811], [6.192, 5.184, 24.338], [6.964, 2.542, 21.614], [9.622, 5.541, 22.21], [7.774, 6.667, 21.857], [5.053, 1.941, 21.486], [7.942, 9.32, 24.051], [6.192, 10.434, 24.341], [9.693, 8.992, 25.862], [6.193, 3.746, 25.865], [8.004, 0.982, 21.339], [4.44, 6.595, 23.852], [3.667, 8.012, 20.721], [1.469, 9.484, 19.732], [3.276, 2.759, 21.871], [6.186, 5.362, 22.274], [4.442, 4.068, 24.051], [4.442, 7.846, 25.438], [2.632, 1.571, 15.219], [9.067, 8.146, 21.203], [7.943, 2.598, 25.439], [5.437, 9.297, 20.472], [2.81, 0.451, 18.82], [4.442, 9.318, 24.052], [2.694, 5.458, 22.164], [1.451, 5.382, 17.695], [4.488, 6.35, 21.672], [9.694, 10.433, 24.339], [0.946, 9.32, 24.052], [2.693, 5.183, 24.338], [7.942, 4.07, 24.05], [6.142, 0.113, 22.101], [5.391, 2.823, 19.611], [7.953, 6.122, 19.977], [6.168, 8.102, 19.021], [9.093, 1.554, 19.583], [9.693, 1.301, 25.811], [0.941, 6.594, 23.854], [6.068, 7.863, 21.747], [6.998, 4.494, 17.791], [2.411, 7.853, 19.082], [0.384, 3.338, 21.156], [9.598, 3.486, 17.318], [7.717, 6.32, 15.361], [5.081, 6.315, 17.092], [1.26, 7.32, 12.851], [8.577, 5.131, 16.583], [9.594, 0.695, 16.598], [7.001, 0.059, 19.77], [2.917, 2.868, 16.628], [1.025, 0.643, 15.663], [2.366, 4.543, 16.013], [10.409, 7.352, 14.082], [4.706, 3.622, 16.529], [10.545, 5.021, 19.303], [4.2, 0.484, 20.329], [0.55, 7.79, 15.894], [7.342, 8.251, 15.484], [0.32, 10.307, 14.086], [2.288, 5.686, 12.757], [8.298, 6.734, 17.776], [5.816, 2.847, 17.842], [9.405, 8.444, 16.068], [7.452, 7.381, 11.564], [5.18, 5.658, 19.876], [9.432, 7.385, 19.357], [7.59, 8.968, 13.957], [2.529, 5.981, 19.391], [4.033, 6.91, 15.554], [1.426, 9.458, 16.419], [7.124, 9.572, 16.827], [2.366, 7.618, 14.572], [0.171, 2.429, 15.062], [8.919, 2.176, 15.463], [10.415, 5.851, 16.314], [2.027, 3.549, 18.308], [2.536, 7.06, 17.008], [8.689, 1.244, 13.798], [6.279, 6.308, 18.583], [4.125, 1.586, 17.733], [0.768, 7.331, 20.672]]}, "run_times": ["melt and quench of 2 cells with the learned potential PET-MAD, 64 runs (186 atoms): 3,165 to 6,610 s each on 4 vCPUs (AMD EPYC, Intel Xeon).", "r²SCAN relaxation, 128 runs (186 atoms): 113 to 1,153 s each on 16 vCPUs (AMD EPYC, Intel Xeon).", "HSE06 single point, 4 runs (186 atoms): 591 to 1,228 s each on 16 vCPUs (AMD EPYC, Intel Xeon)."]}